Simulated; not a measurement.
{"formula": "La2Ag", "space_group": "P4/mmm", "property": "magnetic ground state among collinear orders", "method": {"name": "r²SCAN", "program": "dft", "known_error": "On metals with no moment on V to Ni or in an f shell in our tests, it told rightly whether a magnet has a net moment or is an antiferromagnet in 4 of 7, gave moments to 7 of 18 that have no magnetic order, and made weak magnets' moments several times too large. Its competing phases and elements may have used any of our builds. Put on one zero, their energies agreed within 0.13 meV per atom in nine of ten, but about one magnetic run in fifty ended in another state."}, "notes": ["The moments are spins alone, and a site's is that within a sphere whose radius is about 0.4 of its atom's shortest bond.", "A label such as La2 counts that element's sites, in the structure's order."], "caution": "Some of these results are doubtful; see the notes after them.", "structure": {"cell": {"a": 3.811, "c": 12.77}, "sites": [["La", "1a", 0, 0, 0], ["La", "1d", 0.5, 0.5, 0.5], ["La", "2g", 0, 0, 0.297], ["Ag", "2h", 0.5, 0.5, 0.1502]], "relaxed_in": "r²SCAN", "starting_structure": "a calculated one from the Alexandria database"}, "values": {"magnetic_order": "antiferromagnetic", "kind_of_order_is_decided_in_this_method": false, "net_moment_μB_per_formula_unit": 0.0, "site_moments_μB": {"La2": [0.15, -0.15], "La3": [0.1, -0.1]}, "list_of_orders": [{"order": "parallel spins", "energy_meV_per_magnetic_atom": 0}, {"order": "the ground state's order (spins opposed in all of the La2–La2 pairs at 12.77 Å)", "energy_meV_per_magnetic_atom": 0.2}, {"order": "no moments", "energy_meV_per_magnetic_atom": 0.8}]}, "ground_state": {"method": "r²SCAN", "program": "dft", "energy_above_hull_meV_per_atom": 16}, "notes_on_the_results": {"notes": ["By their coarse meshes of k-points, the list's energies can be several meV off.", "The crystal lies 16 meV per atom above another structure of this formula, one built by analogy with a form of La₂Au, in space group Pnma.", "The magnetic order is undecided, since the lowest states are too close to rank with confidence. The values are for one of them. Spins are parallel out to 7.48 Å, and opposed in all of the La3–La3 pairs at 7.59 Å and in none of the La2–La2 pairs at 7.62 Å. The spins form (001) layers 2.6 to 7.6 Å apart, three up and three down. DFT often gives a metal weak moments that the real one lacks, so this one's may not be real.", "This is the lowest state found from seven collinear starts. The list's distances and energies, per magnetic atom, are from rougher runs with fewer k-points, on the structure relaxed from parallel spins. With the full k-points, and relaxed only where that promised a gain, this state lies 0.1 meV per magnetic atom below parallel spins. Relaxing this order promised next to no gain, so its structure is the one to which the parallel start relaxed. The atoms that count as magnetic here are 3/4 of the La."]}}